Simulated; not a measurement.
{"material": "amorphous Zr₀.₇Zn₀.₃O₁.₂₄N₀.₃₁ on 4H-SiC", "family": "amorphous insulators on GaN and silicon carbide", "design": {"channel": "4H-SiC", "host": "Zr", "guest": "Zn", "share": 0.3, "nitrogen": 0.2}, "what": "one periodic stack of amorphous Zr₀.₇Zn₀.₃O₁.₂₄N₀.₃₁ and 4H-SiC(0001), with two interfaces", "formula": "Zn12Zr28C120H24N14O59Si120", "method": "Quenched from the melt with the learned potential PET-MAD, and partly relaxed in r²SCAN with the channel's inner planes held. The barriers use this stack's line-up, HSE06 edges for the channel, and dielectric-dependent PBE0 edges for the vibrating glass. The channel is two mirrored halves, whose backs are capped with hydrogen and face each other across a gap.", "check_against_measurements": {"summary": "Barriers for holes were compared with 18 photoemission values from three groups, mostly of simple oxides on GaN. A change of insulator within one group's values was 0.63 eV off, against 1.03 eV for predicting no change, but among the metal oxides alone it was hardly better than predicting no change. Barriers for electrons failed the same check (1.6 eV off, no better than no change), and oxynitrides, the interface's own dipole and the other properties are unchecked.", "properties": {"barrier for holes": {"bar": "missed, with an error in a change of 0.63 eV, where 0.5 was allowed and predicting no change gives 1.03", "least_change_taken_as_resolved": "0.65 eV"}}, "failed": {"barrier for electrons": "an error in a change of 1.63 eV, against a bar of 0.50 and 1.60 for predicting no change"}}, "known_limit": "Against 12 measured cases on GaN and SiC, ten of this method's conduction edges were within about 0.8 eV, as often high as low. MgO's was about 3 eV too low, and that of an oxide of Al and Ti 1.5 eV too high. So a change in the barrier for electrons between insulators was no better than predicting none.", "caveats": ["By our own rule, a cell is partly crystallised if its cations' strongest Bragg peak is over half a perfect crystal's. Glassy ones have 0.15 to 0.4 of it, and some lie between.", "The hybrid's gaps of these glasses can miss those of real films by about 2 eV either way. Silica's is 9.9 eV against a measured 8.9 (Afanas'ev and Stesmans, 2000), and MgO's barriers on GaN are 2.3 eV for holes and 0.1 for electrons, against a measured 1.2 and 2.8 (Supardan and colleagues, 2019)."], "quench_ps": 13.8, "partly_crystallised": false, "strongest_bragg_peak_of_the_cations": 0.269, "barriers_ev": {"electrons": -0.101, "holes": 1.116}, "r2scan_gap_at_one_k_point_ev": 2.192, "largest_force_left_ev_angstrom": 0.348, "structure_from_learned_potential": {"lattice_angstrom": [[9.228, 5.328, 0.0], [-9.228, 5.328, 0.0], [0.0, 0.0, 45.408]], "sites_fractional": [["Si", 0.9961, 0.4954, 0.6034], ["Si", 0.1603, 0.829, 0.6031], ["Si", 0.9962, 0.9986, 0.6032], ["Si", 0.1635, 0.3341, 0.6043], ["Si", 0.3292, 0.6665, 0.6013], ["Si", 0.3269, 0.1639, 0.6042], ["Si", 0.4938, 0.4993, 0.6021], ["Si", 0.6596, 0.8319, 0.6018], ["Si", 0.4936, 0.9962, 0.6029], ["Si", 0.6623, 0.3334, 0.6019], ["Si", 0.8298, 0.6651, 0.6071], ["Si", 0.8311, 0.1672, 0.6052], ["C", 0.1615, 0.6643, 0.5893], ["C", 0.3283, 0.9982, 0.59], ["C", 0.1632, 0.1671, 0.5903], ["C", 0.3281, 0.4983, 0.5891], ["C", 0.4958, 0.8332, 0.5882], ["C", 0.4939, 0.3312, 0.5896], ["C", 0.664, 0.6657, 0.5905], ["C", 0.8292, 0.9997, 0.5901], ["C", 0.6632, 0.1648, 0.5904], ["C", 0.8305, 0.4999, 0.5901], ["C", 0.9947, 0.8309, 0.5904], ["C", 0.9968, 0.3299, 0.5898], ["Si", 0.1654, 0.6663, 0.5479], ["Si", 0.3324, 0.9998, 0.5482], ["Si", 0.1661, 0.1669, 0.5484], ["Si", 0.332, 0.4993, 0.5477], ["Si", 0.4995, 0.8336, 0.5473], ["Si", 0.4987, 0.3327, 0.548], ["Si", 0.667, 0.6665, 0.5484], ["Si", 0.8328, 0.0004, 0.5482], ["Si", 0.6667, 0.1663, 0.5483], ["Si", 0.8332, 0.5006, 0.5485], ["Si", 0.9985, 0.8323, 0.5486], ["Si", 0.9993, 0.3323, 0.5483], ["C", 0.1667, 0.5, 0.5343], ["C", 0.3333, 0.8333, 0.5343], ["C", 0.1667, 1.0, 0.5343], ["C", 0.3333, 0.3333, 0.5343], ["C", 0.5, 0.6667, 0.5343], ["C", 0.5, 0.1667, 0.5343], ["C", 0.6667, 0.5, 0.5343], ["C", 0.8333, 0.8333, 0.5343], ["C", 0.6667, 1.0, 0.5343], ["C", 0.8333, 0.3333, 0.5343], ["C", 0.0, 0.6667, 0.5343], ["C", 0.0, 0.1667, 0.5343], ["Si", 0.1667, 0.5, 0.4926], ["Si", 0.3333, 0.8333, 0.4926], ["Si", 0.1667, 1.0, 0.4926], ["Si", 0.3333, 0.3333, 0.4926], ["Si", 0.5, 0.6667, 0.4926], ["Si", 0.5, 0.1667, 0.4926], ["Si", 0.6667, 0.5, 0.4926], ["Si", 0.8333, 0.8333, 0.4926], ["Si", 0.6667, 1.0, 0.4926], ["Si", 0.8333, 0.3333, 0.4926], ["Si", 0.0, 0.6667, 0.4926], ["Si", 0.0, 0.1667, 0.4926], ["C", 0.1667, 0.6667, 0.4787], ["C", 0.3333, 0.0, 0.4787], ["C", 0.1667, 0.1667, 0.4787], ["C", 0.3333, 0.5, 0.4787], ["C", 0.5, 0.8333, 0.4787], ["C", 0.5, 0.3333, 0.4787], ["C", 0.6667, 0.6667, 0.4787], ["C", 0.8333, 0.0, 0.4787], ["C", 0.6667, 0.1667, 0.4787], ["C", 0.8333, 0.5, 0.4787], ["C", 0.0, 0.8333, 0.4787], ["C", 0.0, 0.3333, 0.4787], ["Si", 0.1667, 0.6667, 0.4372], ["Si", 0.3333, 0.0, 0.4372], ["Si", 0.1667, 0.1667, 0.4372], ["Si", 0.3333, 0.5, 0.4372], ["Si", 0.5, 0.8333, 0.4372], ["Si", 0.5, 0.3333, 0.4372], ["Si", 0.6667, 0.6667, 0.4372], ["Si", 0.8333, 0.0, 0.4372], ["Si", 0.6667, 0.1667, 0.4372], ["Si", 0.8333, 0.5, 0.4372], ["Si", 0.0, 0.8333, 0.4372], ["Si", 0.0, 0.3333, 0.4372], ["C", 1.0, 0.5, 0.4234], ["C", 0.1667, 0.8333, 0.4234], ["C", 0.0, 0.0, 0.4234], ["C", 0.1667, 0.3333, 0.4234], ["C", 0.3333, 0.6667, 0.4234], ["C", 0.3333, 0.1667, 0.4234], ["C", 0.5, 0.5, 0.4234], ["C", 0.6667, 0.8333, 0.4234], ["C", 0.5, 1.0, 0.4234], ["C", 0.6667, 0.3333, 0.4234], ["C", 0.8333, 0.6667, 0.4234], ["C", 0.8333, 0.1667, 0.4234], ["Si", 1.0, 0.5, 0.3817], ["Si", 0.1667, 0.8333, 0.3817], ["Si", 0.0, 0.0, 0.3817], ["Si", 0.1667, 0.3333, 0.3817], ["Si", 0.3333, 0.6667, 0.3817], ["Si", 0.3333, 0.1667, 0.3817], ["Si", 0.5, 0.5, 0.3817], ["Si", 0.6667, 0.8333, 0.3817], ["Si", 0.5, 1.0, 0.3817], ["Si", 0.6667, 0.3333, 0.3817], ["Si", 0.8333, 0.6667, 0.3817], ["Si", 0.8333, 0.1667, 0.3817], ["C", 0.1667, 0.6667, 0.3678], ["C", 0.3333, 0.0, 0.3678], ["C", 0.1667, 0.1667, 0.3678], ["C", 0.3333, 0.5, 0.3678], ["C", 0.5, 0.8333, 0.3678], ["C", 0.5, 0.3333, 0.3678], ["C", 0.6667, 0.6667, 0.3678], ["C", 0.8333, 0.0, 0.3678], ["C", 0.6667, 0.1667, 0.3678], ["C", 0.8333, 0.5, 0.3678], ["C", 0.0, 0.8333, 0.3678], ["C", 0.0, 0.3333, 0.3678], ["H", 0.1667, 0.6667, 0.3443], ["H", 0.3333, 0.0, 0.3443], ["H", 0.1667, 0.1667, 0.3443], ["H", 0.3333, 0.5, 0.3443], ["H", 0.5, 0.8333, 0.3443], ["H", 0.5, 0.3333, 0.3443], ["H", 0.6667, 0.6667, 0.3443], ["H", 0.8333, 0.0, 0.3443], ["H", 0.6667, 0.1667, 0.3443], ["H", 0.8333, 0.5, 0.3443], ["H", 0.0, 0.8333, 0.3443], ["H", 0.0, 0.3333, 0.3443], ["Si", 0.0049, 0.51, 0.0006], ["Si", 0.1711, 0.8442, 0.0009], ["Si", 0.0006, 0.004, 0.9993], ["Si", 0.1735, 0.3418, 0.9978], ["Si", 0.3413, 0.6711, 0.9992], ["Si", 0.3455, 0.1749, 0.9984], ["Si", 0.5075, 0.5032, 0.0001], ["Si", 0.6732, 0.8404, 0.0001], ["Si", 0.5037, 0.0057, 0.9991], ["Si", 0.6743, 0.3412, 0.9992], ["Si", 0.838, 0.6737, 0.9986], ["Si", 0.8364, 0.1721, 0.002], ["C", 0.1732, 0.6743, 0.0133], ["C", 0.3383, 0.0077, 0.0138], ["C", 0.1724, 0.1718, 0.0117], ["C", 0.3386, 0.5036, 0.0133], ["C", 0.5048, 0.8379, 0.0136], ["C", 0.5069, 0.3375, 0.014], ["C", 0.6712, 0.6721, 0.0134], ["C", 0.838, 0.0054, 0.0146], ["C", 0.6702, 0.173, 0.0138], ["C", 0.8383, 0.5068, 0.0137], ["C", 0.0025, 0.8397, 0.0137], ["C", 0.0062, 0.3413, 0.0132], ["Si", 0.168, 0.668, 0.0552], ["Si", 0.3343, 0.0017, 0.0553], ["Si", 0.1679, 0.1676, 0.0545], ["Si", 0.334, 0.5004, 0.055], ["Si", 0.5006, 0.8338, 0.0551], ["Si", 0.501, 0.3335, 0.0553], ["Si", 0.6674, 0.6676, 0.0551], ["Si", 0.834, 0.0005, 0.0558], ["Si", 0.6667, 0.1678, 0.0553], ["Si", 0.8339, 0.501, 0.0553], ["Si", 0.0, 0.8345, 0.0553], ["Si", 0.0016, 0.335, 0.0552], ["C", 0.1667, 0.5, 0.0692], ["C", 0.3333, 0.8333, 0.0692], ["C", 0.1667, 1.0, 0.0692], ["C", 0.3333, 0.3333, 0.0692], ["C", 0.5, 0.6667, 0.0692], ["C", 0.5, 0.1667, 0.0692], ["C", 0.6667, 0.5, 0.0692], ["C", 0.8333, 0.8333, 0.0692], ["C", 0.6667, 1.0, 0.0692], ["C", 0.8333, 0.3333, 0.0692], ["C", 0.0, 0.6667, 0.0692], ["C", 0.0, 0.1667, 0.0692], ["Si", 0.1667, 0.5, 0.1109], ["Si", 0.3333, 0.8333, 0.1109], ["Si", 0.1667, 1.0, 0.1109], ["Si", 0.3333, 0.3333, 0.1109], ["Si", 0.5, 0.6667, 0.1109], ["Si", 0.5, 0.1667, 0.1109], ["Si", 0.6667, 0.5, 0.1109], ["Si", 0.8333, 0.8333, 0.1109], ["Si", 0.6667, 1.0, 0.1109], ["Si", 0.8333, 0.3333, 0.1109], ["Si", 0.0, 0.6667, 0.1109], ["Si", 0.0, 0.1667, 0.1109], ["C", 0.1667, 0.6667, 0.1248], ["C", 0.3333, 0.0, 0.1248], ["C", 0.1667, 0.1667, 0.1248], ["C", 0.3333, 0.5, 0.1248], ["C", 0.5, 0.8333, 0.1248], ["C", 0.5, 0.3333, 0.1248], ["C", 0.6667, 0.6667, 0.1248], ["C", 0.8333, 0.0, 0.1248], ["C", 0.6667, 0.1667, 0.1248], ["C", 0.8333, 0.5, 0.1248], ["C", 0.0, 0.8333, 0.1248], ["C", 0.0, 0.3333, 0.1248], ["Si", 0.1667, 0.6667, 0.1664], ["Si", 0.3333, 0.0, 0.1664], ["Si", 0.1667, 0.1667, 0.1664], ["Si", 0.3333, 0.5, 0.1664], ["Si", 0.5, 0.8333, 0.1664], ["Si", 0.5, 0.3333, 0.1664], ["Si", 0.6667, 0.6667, 0.1664], ["Si", 0.8333, 0.0, 0.1664], ["Si", 0.6667, 0.1667, 0.1664], ["Si", 0.8333, 0.5, 0.1664], ["Si", 0.0, 0.8333, 0.1664], ["Si", 0.0, 0.3333, 0.1664], ["C", 1.0, 0.5, 0.1801], ["C", 0.1667, 0.8333, 0.1801], ["C", 0.0, 0.0, 0.1801], ["C", 0.1667, 0.3333, 0.1801], ["C", 0.3333, 0.6667, 0.1801], ["C", 0.3333, 0.1667, 0.1801], ["C", 0.5, 0.5, 0.1801], ["C", 0.6667, 0.8333, 0.1801], ["C", 0.5, 1.0, 0.1801], ["C", 0.6667, 0.3333, 0.1801], ["C", 0.8333, 0.6667, 0.1801], ["C", 0.8333, 0.1667, 0.1801], ["Si", 1.0, 0.5, 0.2218], ["Si", 0.1667, 0.8333, 0.2218], ["Si", 0.0, 0.0, 0.2218], ["Si", 0.1667, 0.3333, 0.2218], ["Si", 0.3333, 0.6667, 0.2218], ["Si", 0.3333, 0.1667, 0.2218], ["Si", 0.5, 0.5, 0.2218], ["Si", 0.6667, 0.8333, 0.2218], ["Si", 0.5, 1.0, 0.2218], ["Si", 0.6667, 0.3333, 0.2218], ["Si", 0.8333, 0.6667, 0.2218], ["Si", 0.8333, 0.1667, 0.2218], ["C", 0.1667, 0.6667, 0.2357], ["C", 0.3333, 0.0, 0.2357], ["C", 0.1667, 0.1667, 0.2357], ["C", 0.3333, 0.5, 0.2357], ["C", 0.5, 0.8333, 0.2357], ["C", 0.5, 0.3333, 0.2357], ["C", 0.6667, 0.6667, 0.2357], ["C", 0.8333, 0.0, 0.2357], ["C", 0.6667, 0.1667, 0.2357], ["C", 0.8333, 0.5, 0.2357], ["C", 0.0, 0.8333, 0.2357], ["C", 0.0, 0.3333, 0.2357], ["H", 0.1667, 0.6667, 0.2593], ["H", 0.3333, 0.0, 0.2593], ["H", 0.1667, 0.1667, 0.2593], ["H", 0.3333, 0.5, 0.2593], ["H", 0.5, 0.8333, 0.2593], ["H", 0.5, 0.3333, 0.2593], ["H", 0.6667, 0.6667, 0.2593], ["H", 0.8333, 0.0, 0.2593], ["H", 0.6667, 0.1667, 0.2593], ["H", 0.8333, 0.5, 0.2593], ["H", 0.0, 0.8333, 0.2593], ["H", 0.0, 0.3333, 0.2593], ["N", 0.5024, 0.8651, 0.8017], ["Zr", 0.8454, 0.7561, 0.7721], ["O", 0.3435, 0.6783, 0.6368], ["O", 0.9133, 0.0202, 0.894], ["O", 0.6809, 0.3573, 0.9629], ["O", 0.7227, 0.1427, 0.8549], ["Zr", 0.3909, 0.0097, 0.8916], ["O", 0.6594, 0.2969, 0.8143], ["O", 0.6488, 0.3263, 0.6382], ["O", 0.1933, 0.9813, 0.8844], ["O", 0.6454, 0.9587, 0.9136], ["O", 0.3475, 0.8292, 0.9112], ["Zr", 0.1958, 0.715, 0.9409], ["O", 0.6804, 0.8062, 0.6961], ["O", 0.6307, 0.9977, 0.6856], ["Zn", 0.0453, 0.2868, 0.8878], ["Zr", 0.2384, 0.363, 0.8291], ["O", 0.5716, 0.0724, 0.7419], ["Zn", 0.5066, 0.8515, 0.9443], ["Zn", 0.6551, 0.6258, 0.7103], ["O", 0.4866, 0.9889, 0.6397], ["O", 0.7728, 0.1465, 0.795], ["O", 0.8971, 0.4531, 0.85], ["Zr", 0.5534, 0.3694, 0.9306], ["O", 0.4274, 0.9583, 0.8519], ["Zn", 0.9751, 0.6262, 0.6621], ["O", 0.2056, 0.7309, 0.7576], ["Zr", 0.2253, 0.6557, 0.7169], ["Zr", 0.6444, 0.1787, 0.6667], ["N", 0.8968, 0.276, 0.9096], ["N", 0.5947, 0.5397, 0.8379], ["O", 0.3121, 0.1528, 0.6405], ["N", 0.543, 0.2124, 0.9019], ["Zr", 0.6594, 0.6185, 0.8783], ["O", 0.4999, 0.0057, 0.9642], ["Zr", 0.0085, 0.3512, 0.6694], ["O", 0.0098, 0.5229, 0.9632], ["O", 0.0694, 0.899, 0.7764], ["Zr", 0.6054, 0.4461, 0.7998], ["N", 0.1795, 0.2625, 0.868], ["O", 0.1041, 0.9901, 0.6959], ["N", 0.025, 0.5366, 0.7018], ["Zr", 0.2509, 0.985, 0.6698], ["O", 0.0396, 0.3167, 0.8135], ["Zn", 0.8644, 0.5616, 0.9369], ["O", 0.3056, 0.8252, 0.6898], ["Zr", 0.9909, 0.6573, 0.8666], ["O", 0.1068, 0.1868, 0.7662], ["Zr", 0.5832, 0.7229, 0.8184], ["Zr", 0.7575, 0.3106, 0.8854], ["Zn", 0.3309, 0.7591, 0.8322], ["O", 0.1553, 0.8261, 0.6395], ["O", 0.4494, 0.1215, 0.6872], ["O", 0.0547, 0.6417, 0.9066], ["Zr", 0.8802, 0.3765, 0.8052], ["O", 0.8428, 0.6809, 0.9634], ["O", 0.4821, 0.4937, 0.6383], ["Zn", 0.0054, 0.3515, 0.9454], ["O", 0.8996, 0.7785, 0.8643], ["O", 0.5109, 0.4921, 0.9644], ["Zr", 0.6812, 0.9663, 0.7275], ["O", 0.3542, 0.597, 0.6911], ["O", 0.6409, 0.3791, 0.7549], ["O", 0.8399, 0.1753, 0.966], ["N", 0.752, 0.5025, 0.9002], ["O", 0.1705, 0.3066, 0.6999], ["Zr", 0.3517, 0.419, 0.6749], ["Zr", 0.8264, 0.0307, 0.9356], ["O", 0.8033, 0.8801, 0.8061], ["Zr", 0.9283, 0.0919, 0.7934], ["O", 0.634, 0.7889, 0.8607], ["O", 0.9416, 0.4019, 0.7623], ["O", 0.3726, 0.3148, 0.8021], ["O", 0.1691, 0.8506, 0.9648], ["O", 0.8566, 0.975, 0.7508], ["Zn", 0.6567, 0.4989, 0.6602], ["O", 0.7311, 0.3116, 0.7024], ["Zn", 0.7155, 0.9802, 0.8746], ["O", 0.3044, 0.1534, 0.7405], ["Zn", 0.1788, 0.1706, 0.9507], ["N", 0.0016, 0.4825, 0.6407], ["O", 0.1383, 0.7276, 0.8323], ["Zr", 0.8269, 0.9724, 0.6648], ["N", 0.1766, 0.3468, 0.9588], ["Zr", 0.4135, 0.8974, 0.7658], ["O", 0.097, 0.0907, 0.8202], ["O", 0.9919, 0.0113, 0.9623], ["Zn", 0.0744, 0.72, 0.7919], ["Zr", 0.8532, 0.4804, 0.7359], ["O", 0.4827, 0.7968, 0.736], ["O", 0.9883, 0.9995, 0.6393], ["Zr", 0.0744, 0.1204, 0.7234], ["Zr", 0.4717, 0.7984, 0.6684], ["O", 0.8303, 0.6676, 0.731], ["O", 0.3593, 0.1892, 0.9614], ["N", 0.526, 0.4271, 0.6971], ["N", 0.8318, 0.1667, 0.6445], ["Zr", 0.2412, 0.1068, 0.7844], ["O", 0.6211, 0.6315, 0.7798], ["N", 0.345, 0.6692, 0.9607], ["O", 0.4925, 0.5062, 0.9077], ["N", 0.8618, 0.5803, 0.7887], ["Zr", 0.5101, 0.2458, 0.7246], ["Zr", 0.5787, 0.0783, 0.8206], ["O", 0.3963, 0.0516, 0.7921], ["O", 0.3485, 0.5838, 0.8284], ["O", 0.6889, 0.8617, 0.964], ["O", 0.1692, 0.3436, 0.6415], ["Zr", 0.06, 0.0287, 0.8654], ["Zn", 0.3637, 0.5115, 0.9424], ["O", 0.8992, 0.1099, 0.7005], ["O", 0.6477, 0.839, 0.6385], ["N", 0.8276, 0.6615, 0.6451]]}, "structure_after_r2scan": {"lattice_angstrom": [[9.228, 5.328, 0.0], [-9.228, 5.328, 0.0], [0.0, 0.0, 45.408]], "sites_fractional": [["Si", 0.9972, 0.4955, 0.6034], ["Si", 0.1611, 0.8282, 0.6019], ["Si", 0.9989, 0.998, 0.6031], ["Si", 0.1644, 0.3332, 0.6035], ["Si", 0.331, 0.6662, 0.6018], ["Si", 0.3284, 0.164, 0.6053], ["Si", 0.494, 0.4981, 0.6019], ["Si", 0.658, 0.83, 0.6014], ["Si", 0.4929, 0.9949, 0.6034], ["Si", 0.6631, 0.33, 0.6031], ["Si", 0.827, 0.666, 0.6057], ["Si", 0.832, 0.1644, 0.606], ["C", 0.1629, 0.6633, 0.589], ["C", 0.3288, 0.9985, 0.5901], ["C", 0.1651, 0.1665, 0.5903], ["C", 0.3289, 0.498, 0.5889], ["C", 0.4955, 0.8331, 0.5882], ["C", 0.4958, 0.33, 0.5902], ["C", 0.662, 0.6648, 0.5896], ["C", 0.8301, 0.9978, 0.5904], ["C", 0.6639, 0.1628, 0.5908], ["C", 0.8299, 0.4987, 0.5904], ["C", 0.9952, 0.8302, 0.5896], ["C", 0.9966, 0.3289, 0.59], ["Si", 0.1658, 0.6658, 0.5478], ["Si", 0.3327, 0.0002, 0.5482], ["Si", 0.1668, 0.1668, 0.5484], ["Si", 0.3322, 0.4994, 0.5477], ["Si", 0.4992, 0.8336, 0.5474], ["Si", 0.4989, 0.3323, 0.5483], ["Si", 0.6664, 0.6663, 0.548], ["Si", 0.8329, 0.0002, 0.5483], ["Si", 0.6667, 0.1658, 0.5486], ["Si", 0.8328, 0.5002, 0.5486], ["Si", 0.9986, 0.8323, 0.5481], ["Si", 0.999, 0.3321, 0.5483], ["C", 0.1667, 0.5, 0.5343], ["C", 0.3333, 0.8333, 0.5343], ["C", 0.1667, 1.0, 0.5343], ["C", 0.3333, 0.3333, 0.5343], ["C", 0.5, 0.6667, 0.5343], ["C", 0.5, 0.1667, 0.5343], ["C", 0.6667, 0.5, 0.5343], ["C", 0.8333, 0.8333, 0.5343], ["C", 0.6667, 1.0, 0.5343], ["C", 0.8333, 0.3333, 0.5343], ["C", 0.0, 0.6667, 0.5343], ["C", 0.0, 0.1667, 0.5343], ["Si", 0.1667, 0.5, 0.4926], ["Si", 0.3333, 0.8333, 0.4926], ["Si", 0.1667, 1.0, 0.4926], ["Si", 0.3333, 0.3333, 0.4926], ["Si", 0.5, 0.6667, 0.4926], ["Si", 0.5, 0.1667, 0.4926], ["Si", 0.6667, 0.5, 0.4926], ["Si", 0.8333, 0.8333, 0.4926], ["Si", 0.6667, 1.0, 0.4926], ["Si", 0.8333, 0.3333, 0.4926], ["Si", 0.0, 0.6667, 0.4926], ["Si", 0.0, 0.1667, 0.4926], ["C", 0.1667, 0.6667, 0.4787], ["C", 0.3333, 0.0, 0.4787], ["C", 0.1667, 0.1667, 0.4787], ["C", 0.3333, 0.5, 0.4787], ["C", 0.5, 0.8333, 0.4787], ["C", 0.5, 0.3333, 0.4787], ["C", 0.6667, 0.6667, 0.4787], ["C", 0.8333, 0.0, 0.4787], ["C", 0.6667, 0.1667, 0.4787], ["C", 0.8333, 0.5, 0.4787], ["C", 0.0, 0.8333, 0.4787], ["C", 0.0, 0.3333, 0.4787], ["Si", 0.1667, 0.6667, 0.4372], ["Si", 0.3333, 0.0, 0.4372], ["Si", 0.1667, 0.1667, 0.4372], ["Si", 0.3333, 0.5, 0.4372], ["Si", 0.5, 0.8333, 0.4372], ["Si", 0.5, 0.3333, 0.4372], ["Si", 0.6667, 0.6667, 0.4372], ["Si", 0.8333, 0.0, 0.4372], ["Si", 0.6667, 0.1667, 0.4372], ["Si", 0.8333, 0.5, 0.4372], ["Si", 0.0, 0.8333, 0.4372], ["Si", 0.0, 0.3333, 0.4372], ["C", 1.0, 0.5, 0.4234], ["C", 0.1667, 0.8333, 0.4234], ["C", 0.0, 0.0, 0.4234], ["C", 0.1667, 0.3333, 0.4234], ["C", 0.3333, 0.6667, 0.4234], ["C", 0.3333, 0.1667, 0.4234], ["C", 0.5, 0.5, 0.4234], ["C", 0.6667, 0.8333, 0.4234], ["C", 0.5, 1.0, 0.4234], ["C", 0.6667, 0.3333, 0.4234], ["C", 0.8333, 0.6667, 0.4234], ["C", 0.8333, 0.1667, 0.4234], ["Si", 1.0, 0.5, 0.3817], ["Si", 0.1667, 0.8333, 0.3817], ["Si", 0.0, 0.0, 0.3817], ["Si", 0.1667, 0.3333, 0.3817], ["Si", 0.3333, 0.6667, 0.3817], ["Si", 0.3333, 0.1667, 0.3817], ["Si", 0.5, 0.5, 0.3817], ["Si", 0.6667, 0.8333, 0.3817], ["Si", 0.5, 1.0, 0.3817], ["Si", 0.6667, 0.3333, 0.3817], ["Si", 0.8333, 0.6667, 0.3817], ["Si", 0.8333, 0.1667, 0.3817], ["C", 0.1667, 0.6667, 0.3678], ["C", 0.3333, 0.0, 0.3678], ["C", 0.1667, 0.1667, 0.3678], ["C", 0.3333, 0.5, 0.3678], ["C", 0.5, 0.8333, 0.3678], ["C", 0.5, 0.3333, 0.3678], ["C", 0.6667, 0.6667, 0.3678], ["C", 0.8333, 0.0, 0.3678], ["C", 0.6667, 0.1667, 0.3678], ["C", 0.8333, 0.5, 0.3678], ["C", 0.0, 0.8333, 0.3678], ["C", 0.0, 0.3333, 0.3678], ["H", 0.1667, 0.6667, 0.3443], ["H", 0.3333, 0.0, 0.3443], ["H", 0.1667, 0.1667, 0.3443], ["H", 0.3333, 0.5, 0.3443], ["H", 0.5, 0.8333, 0.3443], ["H", 0.5, 0.3333, 0.3443], ["H", 0.6667, 0.6667, 0.3443], ["H", 0.8333, 0.0, 0.3443], ["H", 0.6667, 0.1667, 0.3443], ["H", 0.8333, 0.5, 0.3443], ["H", 0.0, 0.8333, 0.3443], ["H", 0.0, 0.3333, 0.3443], ["Si", 0.0027, 0.5051, 0.0005], ["Si", 0.1686, 0.838, 0.0002], ["Si", 0.9982, 0.9989, 0.0], ["Si", 0.1718, 0.338, 0.9982], ["Si", 0.339, 0.6682, 0.9998], ["Si", 0.3404, 0.1689, 0.0], ["Si", 0.5061, 0.5004, 0.0008], ["Si", 0.6713, 0.8369, 0.0008], ["Si", 0.5033, 0.0037, 0.9996], ["Si", 0.6723, 0.3368, 0.0003], ["Si", 0.8361, 0.6704, 0.9989], ["Si", 0.8345, 0.1674, 0.0019], ["C", 0.1706, 0.67, 0.0134], ["C", 0.3356, 0.0025, 0.0138], ["C", 0.1697, 0.1682, 0.0122], ["C", 0.3372, 0.5009, 0.0136], ["C", 0.5031, 0.8355, 0.0139], ["C", 0.5045, 0.3336, 0.0143], ["C", 0.6699, 0.6691, 0.0138], ["C", 0.8364, 0.0021, 0.015], ["C", 0.6695, 0.17, 0.0142], ["C", 0.8368, 0.5035, 0.0138], ["C", 0.0016, 0.8358, 0.0138], ["C", 0.0043, 0.3374, 0.0132], ["Si", 0.1674, 0.6673, 0.0552], ["Si", 0.3336, 0.0005, 0.0553], ["Si", 0.1672, 0.1668, 0.0548], ["Si", 0.3338, 0.5001, 0.0552], ["Si", 0.5003, 0.8334, 0.0552], ["Si", 0.5007, 0.3328, 0.0556], ["Si", 0.6672, 0.6671, 0.0553], ["Si", 0.8337, 0.9999, 0.0559], ["Si", 0.6668, 0.1672, 0.0555], ["Si", 0.8338, 0.5006, 0.0553], ["Si", 0.9999, 0.8337, 0.0552], ["Si", 0.0012, 0.3344, 0.0552], ["C", 0.1667, 0.5, 0.0692], ["C", 0.3333, 0.8333, 0.0692], ["C", 0.1667, 1.0, 0.0692], ["C", 0.3333, 0.3333, 0.0692], ["C", 0.5, 0.6667, 0.0692], ["C", 0.5, 0.1667, 0.0692], ["C", 0.6667, 0.5, 0.0692], ["C", 0.8333, 0.8333, 0.0692], ["C", 0.6667, 1.0, 0.0692], ["C", 0.8333, 0.3333, 0.0692], ["C", 0.0, 0.6667, 0.0692], ["C", 0.0, 0.1667, 0.0692], ["Si", 0.1667, 0.5, 0.1109], ["Si", 0.3333, 0.8333, 0.1109], ["Si", 0.1667, 1.0, 0.1109], ["Si", 0.3333, 0.3333, 0.1109], ["Si", 0.5, 0.6667, 0.1109], ["Si", 0.5, 0.1667, 0.1109], ["Si", 0.6667, 0.5, 0.1109], ["Si", 0.8333, 0.8333, 0.1109], ["Si", 0.6667, 1.0, 0.1109], ["Si", 0.8333, 0.3333, 0.1109], ["Si", 0.0, 0.6667, 0.1109], ["Si", 0.0, 0.1667, 0.1109], ["C", 0.1667, 0.6667, 0.1248], ["C", 0.3333, 0.0, 0.1248], ["C", 0.1667, 0.1667, 0.1248], ["C", 0.3333, 0.5, 0.1248], ["C", 0.5, 0.8333, 0.1248], ["C", 0.5, 0.3333, 0.1248], ["C", 0.6667, 0.6667, 0.1248], ["C", 0.8333, 0.0, 0.1248], ["C", 0.6667, 0.1667, 0.1248], ["C", 0.8333, 0.5, 0.1248], ["C", 0.0, 0.8333, 0.1248], ["C", 0.0, 0.3333, 0.1248], ["Si", 0.1667, 0.6667, 0.1664], ["Si", 0.3333, 0.0, 0.1664], ["Si", 0.1667, 0.1667, 0.1664], ["Si", 0.3333, 0.5, 0.1664], ["Si", 0.5, 0.8333, 0.1664], ["Si", 0.5, 0.3333, 0.1664], ["Si", 0.6667, 0.6667, 0.1664], ["Si", 0.8333, 0.0, 0.1664], ["Si", 0.6667, 0.1667, 0.1664], ["Si", 0.8333, 0.5, 0.1664], ["Si", 0.0, 0.8333, 0.1664], ["Si", 0.0, 0.3333, 0.1664], ["C", 1.0, 0.5, 0.1801], ["C", 0.1667, 0.8333, 0.1801], ["C", 0.0, 0.0, 0.1801], ["C", 0.1667, 0.3333, 0.1801], ["C", 0.3333, 0.6667, 0.1801], ["C", 0.3333, 0.1667, 0.1801], ["C", 0.5, 0.5, 0.1801], ["C", 0.6667, 0.8333, 0.1801], ["C", 0.5, 1.0, 0.1801], ["C", 0.6667, 0.3333, 0.1801], ["C", 0.8333, 0.6667, 0.1801], ["C", 0.8333, 0.1667, 0.1801], ["Si", 1.0, 0.5, 0.2218], ["Si", 0.1667, 0.8333, 0.2218], ["Si", 0.0, 0.0, 0.2218], ["Si", 0.1667, 0.3333, 0.2218], ["Si", 0.3333, 0.6667, 0.2218], ["Si", 0.3333, 0.1667, 0.2218], ["Si", 0.5, 0.5, 0.2218], ["Si", 0.6667, 0.8333, 0.2218], ["Si", 0.5, 1.0, 0.2218], ["Si", 0.6667, 0.3333, 0.2218], ["Si", 0.8333, 0.6667, 0.2218], ["Si", 0.8333, 0.1667, 0.2218], ["C", 0.1667, 0.6667, 0.2357], ["C", 0.3333, 0.0, 0.2357], ["C", 0.1667, 0.1667, 0.2357], ["C", 0.3333, 0.5, 0.2357], ["C", 0.5, 0.8333, 0.2357], ["C", 0.5, 0.3333, 0.2357], ["C", 0.6667, 0.6667, 0.2357], ["C", 0.8333, 0.0, 0.2357], ["C", 0.6667, 0.1667, 0.2357], ["C", 0.8333, 0.5, 0.2357], ["C", 0.0, 0.8333, 0.2357], ["C", 0.0, 0.3333, 0.2357], ["H", 0.1667, 0.6667, 0.2593], ["H", 0.3333, 0.0, 0.2593], ["H", 0.1667, 0.1667, 0.2593], ["H", 0.3333, 0.5, 0.2593], ["H", 0.5, 0.8333, 0.2593], ["H", 0.5, 0.3333, 0.2593], ["H", 0.6667, 0.6667, 0.2593], ["H", 0.8333, 0.0, 0.2593], ["H", 0.6667, 0.1667, 0.2593], ["H", 0.8333, 0.5, 0.2593], ["H", 0.0, 0.8333, 0.2593], ["H", 0.0, 0.3333, 0.2593], ["N", 0.5104, 0.8144, 0.8025], ["Zr", 0.8542, 0.7116, 0.7724], ["O", 0.3455, 0.6762, 0.6371], ["O", 0.917, 0.9875, 0.8952], ["O", 0.6776, 0.3493, 0.9636], ["O", 0.6584, 0.0842, 0.8629], ["Zr", 0.4247, 0.9946, 0.8878], ["O", 0.6656, 0.2471, 0.8122], ["O", 0.6557, 0.3197, 0.6396], ["O", 0.2279, 0.9794, 0.8858], ["O", 0.6446, 0.9379, 0.9136], ["O", 0.3581, 0.8309, 0.9134], ["Zr", 0.1943, 0.7022, 0.9393], ["O", 0.6781, 0.7704, 0.6924], ["O", 0.636, 0.9761, 0.6859], ["Zn", 0.0497, 0.2554, 0.8882], ["Zr", 0.2486, 0.3205, 0.8304], ["O", 0.6217, 0.0214, 0.7512], ["Zn", 0.5065, 0.8495, 0.9458], ["Zn", 0.6778, 0.6059, 0.7089], ["O", 0.4817, 0.9883, 0.6401], ["O", 0.7918, 0.0952, 0.8099], ["O", 0.8874, 0.3937, 0.8515], ["Zr", 0.5203, 0.3238, 0.9346], ["O", 0.3982, 0.9059, 0.8471], ["Zn", 0.9774, 0.6458, 0.6558], ["O", 0.2166, 0.6871, 0.7584], ["Zr", 0.2279, 0.628, 0.7166], ["Zr", 0.6468, 0.1579, 0.6673], ["N", 0.8973, 0.2351, 0.9106], ["N", 0.6251, 0.5064, 0.8394], ["O", 0.3194, 0.1572, 0.6421], ["N", 0.5464, 0.2017, 0.9039], ["Zr", 0.6799, 0.5885, 0.8803], ["O", 0.5046, 0.0088, 0.9647], ["Zr", 0.0141, 0.3578, 0.6681], ["O", 0.0056, 0.5136, 0.9628], ["O", 0.0782, 0.8551, 0.7774], ["Zr", 0.6155, 0.4013, 0.801], ["N", 0.1853, 0.2289, 0.8699], ["O", 0.1141, 0.9433, 0.6968], ["N", 0.0258, 0.4778, 0.7065], ["Zr", 0.267, 0.9684, 0.6695], ["O", 0.0609, 0.2864, 0.8127], ["Zn", 0.8412, 0.5319, 0.9406], ["O", 0.3004, 0.7976, 0.6881], ["Zr", 0.9962, 0.605, 0.8675], ["O", 0.1099, 0.1385, 0.7667], ["Zr", 0.5976, 0.6802, 0.82], ["Zr", 0.7575, 0.2819, 0.8885], ["Zn", 0.3302, 0.7052, 0.8306], ["O", 0.1548, 0.821, 0.6381], ["O", 0.4542, 0.0978, 0.6903], ["O", 0.1034, 0.5978, 0.9011], ["Zr", 0.892, 0.3307, 0.8073], ["O", 0.8396, 0.6736, 0.9637], ["O", 0.4842, 0.4915, 0.638], ["Zn", 0.0034, 0.3426, 0.945], ["O", 0.9351, 0.7563, 0.8657], ["O", 0.5074, 0.4846, 0.9652], ["Zr", 0.6993, 0.9262, 0.7268], ["O", 0.3333, 0.5537, 0.6881], ["O", 0.634, 0.3382, 0.7554], ["O", 0.8396, 0.1667, 0.966], ["N", 0.7989, 0.4954, 0.8989], ["O", 0.1823, 0.2527, 0.6993], ["Zr", 0.3415, 0.3795, 0.6721], ["Zr", 0.8275, 0.0188, 0.9355], ["O", 0.8189, 0.8324, 0.8074], ["Zr", 0.9379, 0.0433, 0.7955], ["O", 0.6532, 0.7562, 0.8618], ["O", 0.9085, 0.3128, 0.7633], ["O", 0.3851, 0.2682, 0.8042], ["O", 0.1648, 0.8366, 0.9641], ["O", 0.8598, 0.9202, 0.7521], ["Zn", 0.6565, 0.4928, 0.6581], ["O", 0.7214, 0.2889, 0.703], ["Zn", 0.7218, 0.9462, 0.8755], ["O", 0.3094, 0.1246, 0.7408], ["Zn", 0.1687, 0.1621, 0.9501], ["N", 0.0014, 0.4901, 0.6411], ["O", 0.1279, 0.642, 0.8302], ["Zr", 0.8268, 0.9492, 0.6633], ["N", 0.1758, 0.341, 0.9591], ["Zr", 0.4321, 0.8512, 0.7657], ["O", 0.109, 0.0523, 0.8216], ["O", 0.9893, 0.0025, 0.963], ["Zn", 0.0847, 0.6757, 0.7911], ["Zr", 0.8539, 0.4281, 0.7389], ["O", 0.4759, 0.7601, 0.7287], ["O", 0.9979, 0.9984, 0.6391], ["Zr", 0.0835, 0.0754, 0.7239], ["Zr", 0.4733, 0.7696, 0.6709], ["O", 0.8375, 0.6265, 0.731], ["O", 0.349, 0.1784, 0.9625], ["N", 0.5277, 0.4172, 0.6952], ["N", 0.8353, 0.1613, 0.6452], ["Zr", 0.251, 0.0648, 0.7847], ["O", 0.6308, 0.5877, 0.7813], ["N", 0.3409, 0.6647, 0.9614], ["O", 0.5106, 0.478, 0.9083], ["N", 0.8713, 0.5308, 0.7872], ["Zr", 0.5073, 0.2508, 0.7219], ["Zr", 0.5738, 0.0291, 0.8208], ["O", 0.4009, 0.001, 0.7894], ["O", 0.3688, 0.5406, 0.83], ["O", 0.6846, 0.8541, 0.9649], ["O", 0.1686, 0.3407, 0.6404], ["Zr", 0.0702, 0.9881, 0.8678], ["Zn", 0.3633, 0.507, 0.9446], ["O", 0.9005, 0.056, 0.7018], ["O", 0.6434, 0.8329, 0.6378], ["N", 0.8201, 0.6714, 0.6439]]}, "definitions": "The barrier for holes is the channel's valence edge less the insulator's, and that for electrons is the insulator's conduction edge less the channel's. By our own rule, the glass's valence edge passes over one filled level for every 20 anions, which in oxides usually puts it 0.2 to 0.7 eV under the highest, and with nitrogen can put it further. Its conduction edge passes over up to as many empty levels that are spread over fewer than ten atoms.", "run_times": ["r²SCAN and HSE06 on the channel's crystal (8 atoms): 8 s on 16 vCPUs (Intel Xeon).", "melt, quench and vibrations of the glass with PET-MAD, 6 runs (109 atoms): 2,217 to 3,262 s each on 4 vCPUs (AMD EPYC).", "r²SCAN relaxation of the glass in the DFT code, 6 runs (109 atoms): 235 to 1,387 s each on 16 vCPUs (AMD EPYC, Intel Xeon).", "levels of the glass in the DFT code, once with HSE06 and twice with dielectric-dependent PBE0, 6 runs (109 atoms): 264 to 502 s each on 16 vCPUs (AMD EPYC, Intel Xeon).", "melt and quench of the insulator on the channel with PET-MAD, 10 runs (281 atoms): 1,092 to 2,116 s each on 16 vCPUs (AMD EPYC, Intel Xeon).", "r²SCAN relaxation of the stack in the DFT code, 10 runs (377 atoms): 192 to 466 s each on 16 vCPUs (AMD EPYC, Intel Xeon)."]}